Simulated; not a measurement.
{"material": "amorphous H₃₁B₂₇C₂₃N₁₉ at 2.721 g/cm³", "family": "covalent amorphous films", "design": {"base": "B", "second": "H", "second_percent": 31, "third": "C", "third_percent": 23, "fourth": "N", "fourth_percent": 19, "packing": 100}, "nominal_atomic_percent": {"B": 27.0, "C": 23.0, "H": 31.0, "N": 19.0}, "method": "One cell of this glass, which learned potentials quenched from the melt and DFT then relaxed. One cell's values scatter about the glass's. Springs hindered gas molecules from forming while it was hot, and where there is Si they also hinder any O from bonding to C or H. The density is an input. So fast a quench leaves far more dangling bonds than a real film has, and the composition may really crystallise or unmix. VASP then calculated the cells in r²SCAN+rVV10 at one k-point, without spin. A cell counts as relaxed if no force is over 0.15 eV/Å. A learned potential proposes how the ions follow a strain or a field, and directions in which it slides are pinned. That can leave one cell's modulus a fifth too high. The moduli are Voigt's averages, an upper bound. Neighbours are counted within 0.4 Å of the sum of their covalent radii but not across four-membered rings, and their means are over the atoms other than hydrogen. The mean bond length averages each kind of bond's median, and leaves out bonds to hydrogen. The formation energy is from the elements' crystals and molecules, whose runs had their own cutoff and k-meshes, with no correction. The electrons' responses are plain r²SCAN's. The spectrum is of independent electrons on a finer mesh, with the empty bands raised by HSE06's shift. The index is at 633 nm, from ε∞ in a finite field, with that spectrum's dispersion. A defect's absorption can pull a cell's index below √ε∞.", "check_against_measurements": {"summary": "Against measurements on deposited films, at their measured densities, this method's mean error, and its root-mean-square error in a change, were: Young's modulus 15% high and 31% (9 cases, and 4 with no value); index 31% high and 76% (10 cases, and 7 with no value); dielectric constant κ 4% low and 23% (13 cases, and 1 with no value). Over amorphous materials of all sorts, they were 1% high and 2% for 50 bond lengths, and 1% high and 13% for 53 coordination numbers. The index did no better than predicting no change. No formation energy or thermal conductivity was compared.", "properties": {"Young's modulus": {"bar": "missed, with an error in a change of 31%, against a bar of 22% and 143% for predicting no change", "least_change_taken_as_resolved": "37%"}, "dielectric constant κ": {"bar": "missed, with an error in a change of 23%, against a bar of 15% and 40% for predicting no change", "least_change_taken_as_resolved": "27%"}, "mean bond length": {"bar": "missed, with an error in a change of 2.7% among films, against a bar of 2% and 22% for predicting no change", "least_change_taken_as_resolved": "4%"}, "mean coordination number": {"bar": "missed, with an error in a change of 13% (15% among films), against a bar of 10% and 69% for predicting no change", "least_change_taken_as_resolved": "17%"}}, "failed": {"refractive index": "an error in a change of 76%, against a bar of 3.5% and 18% for predicting no change"}}, "atoms_in_the_cell": {"B": 35, "C": 29, "H": 39, "N": 24}, "density_g_per_cm3": 2.721, "youngs_modulus_gpa": 398.618, "mean_coordination": 3.852, "mean_bond_length_angstrom": 1.528, "formation_energy_ev_per_atom": -0.06, "pressure_gpa": 36.69, "refractive_index": 2.356, "bulk_modulus_gpa": 296.444, "shear_modulus_gpa": 156.212, "electronic_dielectric_constant": 5.222, "hse06_gap_between_levels_at_gamma_ev": 2.754, "failures": ["It gave no ions' response. The learned potential, which proposes the ions' moves, kept sliding into other minima."], "structure_from_the_learned_potential": {"cubic_cell_side_angstrom": 8.762, "positions_angstrom": {"B": [[0.911, 3.833, 4.35], [6.991, 5.786, 5.789], [0.722, 1.664, 0.88], [8.122, 0.042, 8.362], [8.519, 5.343, 2.626], [2.481, 4.481, 8.634], [4.013, 3.079, 7.096], [3.364, 7.553, 6.085], [2.388, 1.144, 6.658], [6.203, 0.07, 4.927], [2.9, 6.14, 1.706], [1.676, 1.611, 3.346], [2.618, 0.834, 1.958], [5.921, 0.059, 2.162], [0.053, 8.517, 4.163], [8.384, 4.213, 6.075], [6.911, 2.603, 4.451], [7.699, 2.967, 2.147], [4.315, 1.813, 5.142], [7.112, 4.325, 3.943], [2.552, 4.853, 5.98], [4.943, 7.494, 4.314], [3.513, 5.51, 3.915], [2.479, 7.764, 3.59], [7.183, 1.432, 0.138], [4.392, 6.155, 0.483], [7.088, 7.155, 3.481], [8.48, 3.89, 8.756], [7.656, 7.2, 1.208], [1.326, 7.291, 5.694], [3.596, 3.116, 4.026], [0.668, 5.944, 0.091], [4.389, 2.877, 8.674], [3.682, 8.229, 8.513], [6.297, 4.115, 7.4]], "C": [[7.497, 7.368, 8.511], [7.527, 7.233, 5.886], [4.97, 4.655, 5.47], [1.95, 8.328, 1.474], [7.491, 8.046, 4.665], [4.346, 7.659, 7.213], [4.602, 1.432, 0.388], [8.394, 6.44, 7.814], [5.254, 0.192, 3.613], [1.138, 1.572, 7.421], [2.946, 5.922, 0.222], [4.1, 0.894, 4.024], [5.814, 6.345, 3.718], [0.919, 0.553, 8.528], [2.542, 6.355, 5.713], [6.097, 5.223, 4.642], [4.646, 7.621, 0.825], [6.207, 1.045, 6.311], [4.152, 4.183, 1.857], [7.409, 1.102, 7.311], [2.06, 8.263, 0.022], [5.815, 2.324, 5.512], [5.862, 1.197, 1.025], [5.226, 4.896, 0.991], [1.939, 6.808, 8.424], [5.375, 3.522, 6.333], [8.685, 1.411, 6.558], [0.057, 7.18, 6.592], [3.419, 6.932, 4.489]], "H": [[2.706, 2.94, 1.247], [6.841, 7.68, 6.587], [8.579, 1.702, 4.06], [7.742, 0.47, 0.717], [5.26, 8.182, 7.061], [3.8, 1.261, 1.206], [5.841, 2.068, 1.651], [7.719, 4.638, 0.505], [0.75, 6.855, 1.965], [1.911, 6.646, 7.373], [5.338, 0.896, 6.915], [7.632, 2.7, 7.277], [0.885, 6.551, 3.902], [5.616, 7.904, 0.5], [3.875, 4.993, 7.408], [5.4, 6.038, 2.785], [0.198, 8.158, 7.023], [5.35, 2.891, 2.957], [1.585, 4.561, 2.588], [8.583, 2.163, 5.824], [7.193, 1.107, 2.96], [6.088, 5.197, 1.555], [5.473, 7.758, 5.413], [4.718, 6.655, 7.44], [6.504, 7.375, 8.114], [8.021, 6.195, 3.494], [1.339, 3.304, 6.319], [4.736, 5.505, 6.116], [0.099, 0.545, 5.962], [6.406, 3.41, 0.537], [4.25, 0.806, 8.295], [4.514, 7.814, 1.887], [8.179, 5.383, 5.822], [7.841, 5.578, 7.589], [2.315, 0.223, 5.046], [6.384, 5.435, 6.983], [1.253, 2.583, 7.82], [0.895, 8.522, 1.752], [2.136, 2.405, 5.061]], "N": [[0.482, 1.007, 3.834], [7.489, 4.303, 2.549], [3.453, 1.945, 6.316], [3.136, 4.325, 7.232], [0.964, 4.855, 3.326], [3.35, 3.583, 0.769], [2.875, 0.562, 3.407], [1.162, 4.184, 5.839], [1.03, 4.496, 0.046], [2.411, 7.287, 2.235], [3.672, 4.389, 4.834], [1.089, 7.516, 4.185], [7.153, 2.095, 3.126], [8.217, 2.483, 0.813], [1.696, 1.95, 1.864], [0.029, 6.301, 1.511], [2.269, 8.61, 5.98], [2.061, 2.789, 4.121], [5.657, 3.875, 0.047], [3.465, 5.209, 2.553], [8.076, 3.543, 4.76], [7.03, 7.897, 2.218], [4.394, 3.152, 2.788], [7.773, 3.723, 7.35]]}}, "structure_relaxed_by_dft": {"cubic_cell_side_angstrom": 8.762, "positions_angstrom": {"B": [[0.982, 3.76, 4.387], [6.99, 5.828, 5.922], [0.691, 1.706, 0.879], [8.129, 0.086, 8.337], [8.555, 5.199, 2.812], [2.44, 4.507, 8.632], [3.996, 3.106, 7.096], [3.406, 7.554, 6.035], [2.381, 1.15, 6.617], [6.177, 0.034, 4.909], [2.774, 6.163, 1.682], [1.633, 1.623, 3.34], [2.494, 0.842, 1.938], [5.86, 0.022, 2.075], [0.041, 8.503, 4.112], [8.423, 4.209, 6.095], [6.918, 2.652, 4.537], [7.578, 2.924, 2.173], [4.324, 1.832, 5.134], [7.272, 4.563, 3.935], [2.566, 4.871, 5.938], [4.937, 7.514, 4.28], [3.545, 5.534, 3.863], [2.469, 7.781, 3.549], [7.114, 1.395, 0.11], [4.201, 6.201, 0.358], [6.932, 7.299, 3.496], [8.484, 3.654, 8.694], [7.809, 7.201, 1.309], [1.394, 7.362, 5.63], [3.621, 3.116, 3.974], [0.159, 5.244, 0.594], [4.355, 2.896, 8.665], [3.663, 8.317, 8.508], [6.32, 4.117, 7.423]], "C": [[7.861, 7.332, 8.595], [7.572, 7.248, 5.974], [4.979, 4.683, 5.481], [1.828, 8.353, 1.428], [7.507, 8.008, 4.68], [4.353, 7.631, 7.228], [4.501, 1.444, 0.389], [0.27, 6.653, 7.898], [5.235, 0.202, 3.545], [1.107, 1.602, 7.335], [2.661, 5.97, 0.225], [4.093, 0.956, 3.978], [5.83, 6.335, 3.729], [0.902, 0.662, 8.496], [2.57, 6.372, 5.668], [6.139, 5.272, 4.724], [4.598, 7.63, 0.783], [6.179, 1.026, 6.26], [4.143, 4.265, 1.806], [7.375, 1.085, 7.283], [2.011, 8.347, 8.74], [5.802, 2.347, 5.537], [5.801, 1.168, 0.979], [5.153, 4.988, 0.88], [1.746, 6.938, 8.268], [5.363, 3.553, 6.362], [8.641, 1.426, 6.494], [0.172, 7.304, 6.554], [3.433, 6.947, 4.429]], "H": [[2.689, 2.998, 1.254], [6.954, 7.805, 6.663], [8.442, 1.649, 3.796], [7.673, 0.432, 0.697], [5.36, 8.008, 7.169], [3.728, 1.262, 1.197], [5.805, 2.034, 1.623], [7.761, 4.792, 0.444], [0.964, 6.627, 1.978], [2.168, 6.84, 7.303], [5.3, 0.831, 6.858], [7.576, 2.647, 7.27], [0.895, 6.558, 3.898], [5.61, 7.738, 0.428], [3.825, 5.036, 7.435], [5.453, 5.939, 2.811], [0.263, 8.307, 6.904], [5.385, 3.014, 2.915], [1.643, 4.386, 2.596], [8.51, 2.188, 5.773], [6.607, 1.223, 3.146], [6.009, 5.415, 1.39], [5.476, 7.76, 5.406], [4.6, 6.566, 7.513], [6.92, 7.011, 8.158], [8.043, 5.729, 3.893], [1.409, 3.294, 6.331], [4.709, 5.527, 6.113], [0.045, 0.596, 5.85], [6.33, 3.461, 0.669], [4.16, 0.868, 8.215], [4.496, 7.763, 1.865], [8.197, 5.416, 6.036], [0.11, 5.603, 7.675], [2.454, 0.286, 4.99], [6.494, 5.494, 7.132], [1.253, 2.615, 7.695], [0.751, 8.478, 1.675], [2.223, 2.332, 5.086]], "N": [[0.424, 0.991, 3.746], [7.451, 4.271, 2.498], [3.443, 1.976, 6.308], [3.101, 4.361, 7.231], [1.056, 4.731, 3.338], [3.327, 3.64, 0.751], [2.861, 0.567, 3.352], [1.187, 4.165, 5.854], [1.006, 4.221, 0.203], [2.313, 7.318, 2.2], [3.694, 4.41, 4.791], [1.09, 7.527, 4.154], [7.017, 2.14, 3.211], [8.101, 2.458, 0.822], [1.658, 2.01, 1.853], [0.024, 6.188, 1.735], [2.326, 8.645, 5.904], [2.077, 2.736, 4.154], [5.655, 3.892, 0.048], [3.456, 5.281, 2.495], [8.065, 3.586, 4.774], [7.019, 7.9, 2.194], [4.419, 3.215, 2.722], [7.784, 3.687, 7.368]]}}, "run_times": ["melt and quenches on learned NEPs in LAMMPS, and an anneal on PET-MAD-S 1.6, 6 runs (127 to 130 atoms): 6,602 to 11,175 s each on 4 vCPUs (AMD EPYC).", "r²SCAN+rVV10 relaxation in VASP, 6 runs (127 to 130 atoms): 388 to 1,104 s each on 16 vCPUs (AMD EPYC, Intel Xeon).", "r²SCAN response to a field in VASP, 4 runs (127 to 130 atoms): 333 to 1,009 s each on 16 vCPUs (AMD EPYC, Intel Xeon).", "r²SCAN+rVV10 force constants in VASP, 3 runs (127 to 130 atoms): 394 to 804 s each on 16 vCPUs (AMD EPYC, Intel Xeon).", "r²SCAN+rVV10 elastic constants in VASP, 6 runs (127 to 130 atoms): 552 to 1,179 s each on 16 vCPUs (AMD EPYC, Intel Xeon).", "HSE06 levels in VASP, 4 runs (127 to 130 atoms): 56 to 89 s each on 16 vCPUs (AMD EPYC, Intel Xeon).", "r²SCAN optical spectrum in VASP, 4 runs (127 to 130 atoms): 222 to 337 s each on 16 vCPUs (AMD EPYC, Intel Xeon).", "r²SCAN+rVV10 force constants in VASP, with no result: 489 s on 16 vCPUs (Intel Xeon)."]}